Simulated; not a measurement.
{"formula": "Ba4CaZr5O15", "space_group": "I-42m", "property": "relaxed structure and formation energy", "method": {"name": "r²SCAN", "program": "dft", "known_error": "On oxides and halides in our tests, it missed measured formation enthalpies by 0.07 eV per atom and volumes by 1% on average. Its competing phases and elements may have used any of our builds. Put on one zero, their energies agreed within 0.13 meV per atom in nine of ten, but about one magnetic run in fifty ended in another state."}, "notes": ["A learned potential took the relaxation's first steps, and DFT finished it. No distortion of lower symmetry was looked for, except any that an order of spins or orbitals brings, so the crystal may be unstable against one.", "The hull is built from a list of measured and predicted phases of these elements, in the same method. Most of those were relaxed by a learned potential and then loosely by DFT, which in a few left the potential's cell as it was.", "In our tests the cohesive energies of 22 transition metals missed by 0.4 eV per atom on average, and a compound carries its elements' errors in proportion.", "A label such as Ba1 counts that element's sites, in the structure's order.", "The formation energy is relative to bcc Ba, fcc Ca, ω-Zr (lower in r²SCAN than its usual form) and O₂ molecules.", "The relaxed crystal is itself among the listed phases, one from the Materials Project.", "The gap in r²SCAN is typically 20 to 30% too narrow, by our tests."], "caution": "Some of these results are doubtful; see the notes after them.", "structure": {"cell": {"a": 5.881, "c": 42.026}, "sites": [["Ba", "2a", 0, 0, 0], ["Ba", "2b", 0, 0, 0.5], ["Ba", "4e", 0, 0, 0.0999], ["Ba", "4e", 0, 0, 0.2011], ["Ba", "4e", 0, 0, 0.3988], ["Ca", "4e", 0, 0, 0.3002], ["Zr", "4d", 0, 0.5, 0.25], ["Zr", "8h", 0, 0.5, 0.0504], ["Zr", "8h", 0, 0.5, 0.1514], ["O", "4c", 0, 0.5, 0], ["O", "8h", 0, 0.5, 0.1009], ["O", "8h", 0, 0.5, 0.2007], ["O", "8i", 0.1954, 0.1954, 0.2541], ["O", "8i", 0.2051, 0.2051, 0.654], ["O", "8i", 0.2117, 0.2117, 0.85], ["O", "8i", 0.2298, 0.2298, 0.0504], ["O", "8i", 0.2299, 0.2299, 0.4497]], "relaxed_in": "r²SCAN", "before_relaxation": {"source": "a calculated one from the Materials Project", "space_group": "I-42m", "cell": {"a": 5.962, "c": 42.494}, "sites": [["Ba", "2a", 0, 0, 0], ["Ba", "2b", 0, 0, 0.5], ["Ba", "4e", 0, 0, 0.1001], ["Ba", "4e", 0, 0, 0.2015], ["Ba", "4e", 0, 0, 0.3986], ["Ca", "4e", 0, 0, 0.3008], ["Zr", "4d", 0, 0.5, 0.25], ["Zr", "8h", 0, 0.5, 0.0504], ["Zr", "8h", 0, 0.5, 0.1515], ["O", "4c", 0, 0.5, 0], ["O", "8h", 0, 0.5, 0.101], ["O", "8h", 0, 0.5, 0.2008], ["O", "8i", 0.2006, 0.2006, 0.2542], ["O", "8i", 0.2108, 0.2108, 0.6543], ["O", "8i", 0.2176, 0.2176, 0.8498], ["O", "8i", 0.2276, 0.2276, 0.0505], ["O", "8i", 0.2281, 0.2281, 0.4497]]}}, "values": {"formation_energy_eV_per_atom": -3.567, "energy_above_hull_meV_per_atom": 29, "cohesive_energy_eV_per_atom": 6.82, "band_gap_eV": 3.89, "density_g_per_cm3": 5.88, "volume_Å3_per_atom": 14.53, "magnetic_order": "none", "dimensions_of_bonding": 3, "is_polar": false, "nearest_neighbours_Å": {"Zr–O": 2.07, "Ca–O": 2.53, "Ba–O": 2.75}, "neighbours": {"Ba1, Ba2, Ba3, Ba4 and Ba5": "12 O at 2.75 to 3.34 Å [distorted BaO₁₂ cuboctahedron]", "Ca": "10 O (4 at 2.53 to 2.57 and 6 at 2.94 to 3.18 Å) [2 more O at 3.41 Å]", "Zr1, Zr2 and Zr3": "6 O at 2.07 to 2.14 Å [ZrO₆ octahedron, angles 85 to 95°]", "O1, O2, O7 and O8": "2 Zr at 2.09 to 2.12 Å (171 to 180° apart) and 4 Ba at 2.82 to 3.10 Å", "O3": "2 Zr at 2.07 Å (180° apart), 2 Ba at 2.94 Å and 2 Ca at 2.94 Å", "O4": "2 Zr at 2.14 Å (154° apart), 1 Ca at 2.53 Å and 2 Ba at 2.76 and 3.16 Å", "O5": "2 Zr at 2.12 Å (159° apart), 1 Ca at 2.57 Å and 3 Ba (1 at 2.80, 1 at 3.15 and 1 at 3.34 Å)", "O6": "2 Zr at 2.10 Å (162° apart), 3 Ba (1 at 2.75, 1 at 2.78 and 1 at 3.16 Å) and 1 Ca at 3.18 Å"}, "shortest_distances_of_other_pairs_Å": {"Ca–Zr": 3.57, "Ba–Zr": 3.59}, "lowest_mixture_of_other_formulas": [{"formula": "BaZrO3", "space_group": "Pm-3m", "share_of_atoms": 0.8, "formation_energy_eV_per_atom": -3.596, "structure_is_from": "the Materials Project"}, {"formula": "CaZrO3", "space_group": "Pnma", "share_of_atoms": 0.2, "formation_energy_eV_per_atom": -3.595, "structure_is_from": "the Materials Project"}], "energy_above_that_mixture_meV_per_atom": 29}, "notes_on_the_results": {"notes": ["Through its 12 O, each Ba shares faces with 1 to 6 Ba, 0 to 4 Ca and 8 Zr, an edge with 0 to 1 Ca, and corners with 8 to 12 Ba and 0 to 4 Ca. Through its 10 O, Ca shares faces with 5 Ba and 4 Zr, edges with 1 Ba and 4 Zr, and corners with 4 Ba and 4 Ca. Through its 6 O, Zr1 shares faces with 4 Ba, edges with 4 Ca, and corners with 6 Zr (Zr–O–Zr 154 to 180°). Through its 6 O, Zr2 shares faces with 8 Ba, and corners with 6 Zr (Zr–O–Zr 171 to 180°). Through its 6 O, Zr3 shares faces with 6 Ba and 2 Ca, and corners with 6 Zr (Zr–O–Zr 159 to 180°).", "Learned potentials relaxed some other structures of this formula and put them higher, and DFT didn't calculate them, so one may still be lower. The nearest are in space groups P4/mmm and P4/m, and are estimated to lie about 10 and 15 meV per atom higher.", "No moments survive from a start with parallel spins.", "Whether the band gap is direct is left open, since the calculated cell is nearly 5 copies of a smaller one, whose bands it folds together."]}, "run_times": {"relaxation_and_ground_state": ["The learned potential PET-MAD, first guess at the structure, which DFT may not use (50 atoms): 12 s on 4 vCPUs (Intel Xeon).", "r²SCAN single point, 2 runs (50 atoms): 19 s (25 k-points, spin-polarised) and 24 s (81 k-points) on 16 vCPUs (AMD EPYC).", "r²SCAN relaxation (50 atoms, 25 k-points, 4 steps): 21 s on 16 vCPUs (AMD EPYC).", "r²SCAN single point with band energies, 2 runs (50 atoms, 25 k-points): 21 s (bands at 22 k-points) and 43 s (bands at 35 k-points) on 16 vCPUs (AMD EPYC).", "Together these used 35 vCPU-minutes."]}}